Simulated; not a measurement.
{"formula": "TiO2", "space_group": "I4_1/amd", "property": "relaxed structure and ground state", "method": {"name": "r²SCAN0", "program": "dft", "in_general": "The crystal is relaxed with density functional theory in a plane-wave PAW code, using r²SCAN0, a hybrid of r²SCAN with a quarter of exact exchange, with spin. DFT starts from a learned potential's guess (PET-MAD or PET-OMat) where that lies near the starting structure, and from the starting structure too where the guess goes far. A few collinear magnetic orders are tried wherever a moment survives, and the relaxation keeps the starting symmetry unless such an order lowers it. All this is at 0 K, for perfectly ordered crystals, without zero-point energy, spin–orbit coupling, a Hubbard U or long-range dispersion forces. Here r²SCAN relaxes each crystal first and searches its magnetic orders. r²SCAN0 then relaxes it again on a coarser k-mesh, and its energy is corrected to the usual mesh by the change that r²SCAN shows between the two. In HSE06, where we tested it, that leaves an error of about 2 meV per atom in an insulator, and up to 20 in a metal. Where both functionals give a crystal no moments and a gap of over 0.15 eV, and r²SCAN shows that the coarser mesh displaces its structure, that is corrected in the same way."}, "values": {"volume_Å3_per_atom": 11.17, "density_g_per_cm3": 3.96, "formation_energy_eV_per_atom": -3.394, "band_gap_eV": 4.79, "least_direct_gap_eV": 5.13, "magnetic_order": "none"}, "structure": {"origin_choice": 2, "cell": {"a": 3.75, "c": 9.529}, "sites": [["Ti", "4a", 0, 0.75, 0.125], ["O", "8e", 0, 0.25, 0.0817]], "relaxed_in": "r²SCAN0", "starting_structure": "a measured one from the Crystallography Open Database", "before_relaxation": {"space_group": "I4_1/amd", "origin_choice": 2, "cell": {"a": 3.785, "c": 9.52}, "sites": [["Ti", "4a", 0, 0.75, 0.125], ["O", "8e", 0, 0.25, 0.0852]]}}, "measured": ["Measured at 298 K: a = 3.785 Å and c = 9.520 Å (Rezaee et al., CrystEngComm, 2011; COD 7206075). The relaxed volume is 1.8% smaller. In the measured cell, the relaxed fractional coordinates put every atom within 0.04 Å of its measured place."], "notes_on_the_results": {"notes": ["Relaxed TiO₂: space group I4_1/amd, 6 atoms in the primitive cell, 11.17 Å³ per atom, 3.96 g/cm³", "Neighbours: Ti has 6 O (4 at 1.92 and 2 at 1.97 Å). O has 3 Ti (2 at 1.92 and 1 at 1.97 Å). The shortest Ti–Ti distance is 3.03 Å.", "Formation energy: −3.394 eV per atom, from ω-Ti (space group P6/mmm, ferrimagnetic in the lowest state that our search found in r²SCAN0, unlike the real metal; r²SCAN0 puts this form 99 meV per atom lower than hcp Ti) and O₂ molecules.", "Magnetism: no moments.", "r²SCAN had relaxed the crystal to 11.40 Å³ per atom.", "Band gap (r²SCAN0): 4.79 eV, indirect, from a point near k = (0.43, 0.43, 0) to Γ. The least direct gap is 5.13 eV, at a point near k = (0, 0, 0.56). On this structure r²SCAN's gap is 2.60 eV, and its least direct gap is 2.93 eV. Here k is in the reciprocal axes of the conventional cell."]}, "run_times": {"this_calculation": ["r²SCAN single point, 4 runs (6 atoms): from 3 s (75 k-points) to 6 s (576 k-points) on 4 vCPUs, summing to 17 s.", "r²SCAN relaxation (6 atoms, 147 k-points, 7 steps): 5 s on 4 vCPUs (Intel Xeon).", "r²SCAN0 relaxation (6 atoms, 75 k-points, 6 steps): 36 s on 16 vCPUs (Intel Xeon).", "r²SCAN single point with band energies, 2 runs (6 atoms, 147 k-points): 3 s (bands at 16 k-points) and 4 s (bands at 100 k-points) on 4 vCPUs (AMD EPYC).", "r²SCAN0 single point with band energies (6 atoms, 147 k-points, bands at 2 k-points): 13 s on 16 vCPUs (Intel Xeon).", "Together these used 15 vCPU-minutes."]}}